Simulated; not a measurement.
{"material": "Hf0.5Zr0.5O2 with Al on 12.5% of the cation sites and compensating vacancies on 3.12% of the O sites, as a (111) film at -2% biaxial strain", "wanted": "its permittivity, stiffness and piezoelectric constants", "series": ["Hf0.5Zr0.5O2 with 2n Al on cation sites and n anion vacancies, in a cell of 32 formula units, as a (111) film at -2% strain: the number n changes", "Hf0.5Zr0.5O2 with 4 Al on cation sites and 2 anion vacancies, in a cell of 32 formula units, as a (111) film: the strain changes", "Fluorite oxides with 4 Al on cation sites and 2 anion vacancies, in a cell of 32 formula units, as a (111) film at -2% strain: the host changes", "Hf0.5Zr0.5O2 with 4 X on cation sites and 2 anion vacancies, in a cell of 32 formula units, as a (111) film at -2% strain: the element X changes"], "method": "Plane-wave PAW DFT in our DFT code, at 0 K, in a neutral periodic cell of 32 formula units, Hf14Zr14Al4O62, with a smooth cutoff centred at 570 eV (510 in HSE06). Structures were searched with the learned potential PET-MAD, and relaxed on the forces of r²SCAN+rVV10. The cations are in one fixed quasi-random arrangement. Vacancies and guest anions are on the lowest sites that a search of each stress-free phase found. The search for the tetragonal phase leans against forms in which Hf and Zr lose their eighth bond, so such a form can lie lower. The film is a bulk cell with no surfaces, whose plane is held at this strain from the same composition's stress-free polar phase (positive is tensile). It can stretch and shear out of that plane. The other phases are clamped to that plane, each in the lowest of the orientations that fit it best. One that wasn't found may last in an orientation that fits less well. Values in r²SCAN, PBEsol and LDA are each relaxed again in that functional, on its own lattice. Gaps are between the last filled and the first empty level on four k-points that include Γ, after a search for lower electronic states, and HSE06's are on the r²SCAN+rVV10 structures. Optical permittivities and Born charges are by perturbation theory, on k-points that our DFT code refines. The ions' harmonic response, the stiffness and the Berry phases are by finite differences on the k-point (¼, ¼, ¼).", "definitions": "Permittivities are relative and at fixed strain, stiffnesses are at fixed field, and piezoelectric constants are the proper ones. All are those of one domain, with no part from moving walls, hopping defects or a change of phase. Axes 1, 2 and 3 are x, y and z, which lie along or near each cell's a, b and c. In the polar phase a is the long axis, and c points along the polarisation as counted from the fluorite structure. The tetragonal phase has a cell like the fluorite's, and its fourfold axis is that of its largest shift, which is usually a. d33f is along the normal of the film, with the plane across it clamped. A mean is a third of the trace. Stiffnesses are the slopes of the stress in the strained state, and C13 is that of σ3. The effective polar frequency is that at which one vibration with all the Born charges' strength would give the ions' part of the permittivity. The shifts are means along axis 3, for a field or a strain along it, and linearity is tested only there. Coordinations are Hoppe's effective ones.", "known_errors": ["Mean errors of r²SCAN+rVV10 against measurements at room temperature, with marks that were set beforehand: monoclinic and polar fluorites' static permittivity, 17% on 4 values (mark 25%); bulk yttria-stabilised zirconia's static permittivity, 21% on 4 values (mark 20%) and 44% on 1 change with doping, which misses; doped tetragonal and cubic films' static permittivity, 41% on 6 values (mark 25%), which misses; yttria-stabilised zirconia's optical permittivity, 9% on 1 value (mark 10%).", "For HfO2 and its alloys alone, the sizes were off by these amounts: static permittivity −31 to +145% (8 values).", "For ZrO2 and its alloys alone, the sizes were off by these amounts: static permittivity −11 to +27% (6 values); optical permittivity +9% (1 value).", "Laboratories differ by up to about half on these permittivities. Stiffnesses, piezoelectric constants, strained films and uncompensated vacancies weren't checked against measurements.", "Against denser k-meshes, in one or two doped cells, the semilocal permittivities, stiffnesses and e33 moved by 0.2% at most, and the shears' e by under 2%, but the one k-point splits tetragonal HfO2's two equal principal values by up to 6%.", "In 16 polar cells VASP, along our DFT code's patterns of shifts, differed on average by 2.9% in the ions' part of ε33, 3.7% in e33 and 0.6% in C33.", "In 3 doped hafnias, the standard deviation between two or three quasi-random arrangements was 0 to 2% in the monoclinic phase's mean static permittivity, 1 to 5% in the polar one's, 18 to 39% in the tetragonal one's and 7 to 43% in e33.", "In 5 doped zirconias, the standard deviation between two or three quasi-random arrangements was 0 to 1% in the monoclinic phase's mean static permittivity, 1 to 10% in the polar one's, 2 to 7% in the tetragonal one's and 3 to 32% in e33."], "doubts": ["Some of these results are doubtful; see the notes after them."], "phases": {"polar orthorhombic (Pca2₁)": {"not_found": "It relaxed to a structure nearer to the tetragonal phase. It ended 0.30 Å rms from the pure tetragonal phase, with 0 atoms over 0.7 Å from its sites, and 15% of the way to the polar phase."}, "tetragonal (P4₂/nmc)": {"orientation": "It has its fourfold axis at about 55° to the film's normal.", "mean_static_permittivity": {"r²SCAN+rVV10": 24.3, "PBEsol": 25.8}, "static_permittivity_normal_to_the_film": {"r²SCAN+rVV10": 24.2, "PBEsol": 25.9}, "static_permittivity's_principal_values": {"r²SCAN+rVV10": [20.2, 24.3, 28.4], "PBEsol": [21.4, 25.4, 30.7]}, "mean_optical_permittivity": {"r²SCAN+rVV10": 4.68, "PBEsol": 5.09}, "gap_eV": {"r²SCAN+rVV10": 4.28, "PBEsol": 3.77, "HSE06": 5.41}, "lattice_constants_A": {"r²SCAN+rVV10": [5.133, 5.018, 5.052], "PBEsol": [5.125, 5.016, 5.049]}, "share_of_Hf_and_Zr_with_eight_bonds_of_those_that_vacancies_allow": {"r²SCAN+rVV10": 0.33, "PBEsol": 0.33}, "no_value": {"r²SCAN": "Its stress-free polar phase wasn't found, so the film has no plane.", "LDA": "Its stress-free polar phase wasn't found, so the film has no plane."}, "what_explains_them_in_r²SCAN+rVV10": {"angles_deg": [87.3, 88.6, 88.6], "volume_per_cation_site_A3": 32.47, "density_g_per_cm3": 7.791, "by_element": {"Al": {"coordination": 4.2, "bond_A": 1.812, "bader_charge_e": 2.58, "mean_born_charge_e": 3.16, "shift_against_O_pm_per_MV_per_cm": 0.66}, "Hf": {"coordination": 6.5, "bond_A": 2.12, "bader_charge_e": 2.73, "mean_born_charge_e": 5.17, "shift_against_O_pm_per_MV_per_cm": 0.91}, "Zr": {"coordination": 6.8, "bond_A": 2.143, "bader_charge_e": 2.69, "mean_born_charge_e": 5.23, "shift_against_O_pm_per_MV_per_cm": 0.9}, "O": {"coordination": 3.1, "bond_A": 2.078, "bader_charge_e": -1.39, "mean_born_charge_e": -2.55}}, "mean_stress_in_the_plane_GPa": -2.9, "anions'_mean_tetragonal_shift_along_a_b_c_A": [0.27, 0.05, 0.06], "vacancies'_and_guest_anions'_sites": [{"what": "anion vacancy", "bonded_sites": ["Al", "Al", "Hf", "Zr"], "nearest_dopant_A": 2.1, "nearest_vacancy_A": 3.2}, {"what": "anion vacancy", "bonded_sites": ["Al", "Hf", "Hf", "Zr"], "nearest_dopant_A": 2.0, "nearest_vacancy_A": 3.2}], "effective_polar_frequency_per_cm": 290, "ions'_part_of_the_permittivity_33": {"linear": 22.1, "between fields of ±1 MV/cm": 22.1}}}, "monoclinic (P2₁/c)": {"orientation": "It has its long axis (when stress-free) at about 55° to the film's normal, its twofold axis at about 55° to the film's normal and the normal within its acute angle.", "mean_static_permittivity": {"r²SCAN+rVV10": 20.9, "PBEsol": 21.5}, "static_permittivity_normal_to_the_film": {"r²SCAN+rVV10": 19.3, "PBEsol": 19.4}, "static_permittivity's_principal_values": {"r²SCAN+rVV10": [15.5, 21.4, 25.6], "PBEsol": [16.2, 21.8, 26.6]}, "mean_optical_permittivity": {"r²SCAN+rVV10": 4.52, "PBEsol": 4.89}, "gap_eV": {"r²SCAN+rVV10": 4.1, "PBEsol": 3.68, "HSE06": 5.25}, "lattice_constants_A": {"r²SCAN+rVV10": [5.039, 5.098, 5.279], "PBEsol": [5.036, 5.1, 5.283]}, "no_value": {"r²SCAN": "Its stress-free polar phase wasn't found, so the film has no plane.", "LDA": "Its stress-free polar phase wasn't found, so the film has no plane."}, "what_explains_them_in_r²SCAN+rVV10": {"angles_deg": [84.1, 87.1, 88.7], "volume_per_cation_site_A3": 33.68, "density_g_per_cm3": 7.513, "by_element": {"Al": {"coordination": 4.7, "bond_A": 1.843, "bader_charge_e": 2.59, "mean_born_charge_e": 3.24, "shift_against_O_pm_per_MV_per_cm": 0.34}, "Hf": {"coordination": 6.4, "bond_A": 2.109, "bader_charge_e": 2.72, "mean_born_charge_e": 5.07, "shift_against_O_pm_per_MV_per_cm": 0.45}, "Zr": {"coordination": 6.1, "bond_A": 2.112, "bader_charge_e": 2.68, "mean_born_charge_e": 5.15, "shift_against_O_pm_per_MV_per_cm": 0.49}, "O": {"coordination": 3.0, "bond_A": 2.068, "bader_charge_e": -1.39, "mean_born_charge_e": -2.52}}, "mean_stress_in_the_plane_GPa": -2.9, "vacancies'_and_guest_anions'_sites": [{"what": "anion vacancy", "bonded_sites": ["Al", "Hf", "Zr"], "nearest_dopant_A": 2.0, "nearest_vacancy_A": 5.0}, {"what": "anion vacancy", "bonded_sites": ["Al", "Hf", "Zr"], "nearest_dopant_A": 2.2, "nearest_vacancy_A": 5.0}], "effective_polar_frequency_per_cm": 312, "ions'_part_of_the_permittivity_33": {"linear": 11.3, "between fields of ±1 MV/cm": 11.3}}}}, "changes": {"from": "Hf0.5Zr0.5O2 with Al on 12.5% of the cation sites and compensating vacancies on 3.12% of the O sites, as a (111) film at 0% biaxial strain", "the tetragonal phase's static permittivity normal to the film, with its fourfold axis at about 55° to the film's normal": {"r²SCAN+rVV10": 1.8, "PBEsol": 1.9, "methods_agree_on_the_sign": "yes", "note": "In at least one method the other case's tetragonal cell is far from its pure phase."}, "the monoclinic phase's static permittivity normal to the film, with its long axis (when stress-free) at about 55° to the film's normal, its twofold axis at about 55° to the film's normal and the normal within its acute angle": {"r²SCAN+rVV10": -1.4, "PBEsol": -1.6, "methods_agree_on_the_sign": "yes", "note": "In at least one method the other case's monoclinic cell is far from its pure phase."}}, "r²SCAN+rVV10_structure_of_the_tetragonal_phase": {"cell_A": [[10.26, 0.24, 0.237], [0.013, 10.034, 0.237], [0.013, 0.24, 10.101]], "fractional_positions": {"Al": "0.0037 0.9838 0.9994; 0.2145 0.4767 0.2473; 0.5147 0.5281 0.4581; 0.4849 0.7727 0.7569", "Hf": "0.9961 0.0029 0.4846; 0.0064 0.2355 0.7627; 0.9868 0.4930 0.4972; 0.0078 0.7463 0.2527; 0.2729 0.2726 0.5087; 0.2349 0.7617 0.5004; 0.5133 0.2613 0.2627; 0.4763 0.2491 0.7654; 0.5203 0.5308 0.9658; 0.4764 0.7540 0.2582; 0.7510 0.0195 0.7509; 0.7240 0.2633 0.9823; 0.7618 0.2424 0.4865; 0.7607 0.7637 0.9858", "Zr": "0.9887 0.2214 0.2272; 0.9876 0.4792 0.9942; 0.0093 0.7682 0.7518; 0.2581 0.0264 0.2650; 0.2516 0.0025 0.7587; 0.2684 0.2706 0.0383; 0.2353 0.4952 0.7772; 0.2549 0.7486 0.0131; 0.4984 0.9988 0.0110; 0.4972 0.9857 0.5074; 0.7475 0.9812 0.2462; 0.7661 0.5026 0.2388; 0.7594 0.5220 0.7430; 0.7547 0.7557 0.5137", "O": "0.1474 0.1268 0.1249; 0.1126 0.1434 0.3825; 0.1636 0.1630 0.6456; 0.0874 0.0783 0.8710; 0.1110 0.3815 0.1447; 0.1730 0.4177 0.4095; 0.0762 0.4080 0.6582; 0.1267 0.3413 0.8953; 0.1940 0.6453 0.1969; 0.0792 0.6586 0.4280; 0.1659 0.6524 0.6646; 0.1409 0.5945 0.9345; 0.0898 0.8561 0.0935; 0.1326 0.8893 0.3568; 0.1158 0.9045 0.6143; 0.1667 0.8383 0.8506; 0.4047 0.1363 0.1370; 0.3646 0.1426 0.3847; 0.4045 0.1108 0.6392; 0.3420 0.1380 0.8851; 0.3472 0.3764 0.1934; 0.4570 0.3644 0.4381; 0.3494 0.3769 0.6602; 0.3819 0.3893 0.9115; 0.4281 0.6514 0.0901; 0.3786 0.6388 0.4313; 0.3853 0.6305 0.8253; 0.3446 0.8885 0.1347; 0.3775 0.8897 0.3826; 0.3665 0.8455 0.6347; 0.4100 0.8819 0.8802; 0.6567 0.1272 0.1345; 0.6161 0.1046 0.3909; 0.6471 0.1680 0.6441; 0.5894 0.1461 0.8946; 0.5818 0.3678 0.0903; 0.6790 0.3457 0.3349; 0.6218 0.3921 0.8279; 0.6969 0.5839 0.0595; 0.5885 0.5887 0.3045; 0.6234 0.5940 0.5779; 0.6248 0.6702 0.8343; 0.5984 0.8648 0.1364; 0.6242 0.8451 0.3848; 0.6108 0.8786 0.6478; 0.6622 0.9163 0.9001; 0.9079 0.0685 0.1221; 0.8598 0.1163 0.3607; 0.9060 0.1377 0.6113; 0.8424 0.1448 0.8635; 0.8568 0.3431 0.1116; 0.9208 0.3645 0.3650; 0.8151 0.3962 0.5968; 0.8729 0.3859 0.8596; 0.9419 0.5869 0.1520; 0.8369 0.6182 0.3826; 0.8937 0.6375 0.6285; 0.8849 0.6368 0.8753; 0.8366 0.8206 0.1545; 0.8863 0.8704 0.3877; 0.8622 0.8866 0.6374; 0.9086 0.8862 0.8914"}}, "notes_on_the_results": {"doubts": ["In every method the tetragonal cell has distorted with the cell's own period, and only 33% of the Hf and Zr that could have eight bonds keep them. That can halve its permittivity.", "In every method the monoclinic cell lies 42 to 45% of the way from the pure phase to the tetragonal phase, so its permittivity can be far from an undistorted one's."]}, "run_times": ["one phase's search with PET-MAD, and its r²SCAN+rVV10 relaxations in our DFT code, 3 runs (94 atoms): 1,389 to 1,976 s each on 4 vCPUs (AMD EPYC).", "one phase's search with PET-MAD, and its r²SCAN+rVV10 relaxations in our DFT code, 3 runs (94 atoms): 2,307 to 4,820 s each on 8 vCPUs (AMD EPYC).", "one phase's r²SCAN+rVV10 relaxations in our DFT code as a clamped film, with starts and steps from PET-MAD, 3 runs (94 atoms): 258 to 348 s each on 8 vCPUs (AMD EPYC, Intel Xeon).", "r²SCAN+rVV10 relaxations and responses to fields and strains, for 2 phases, in our DFT code (94 atoms): 4,874 s on 16 vCPUs (Intel Xeon).", "the phases relaxed again in r²SCAN, in our DFT code, with steps from PET-MAD (94 atoms): 190 s on 8 vCPUs (AMD EPYC).", "the phases relaxed again in PBEsol, in our DFT code, with steps from PET-MAD (94 atoms): 289 s on 8 vCPUs (Intel Xeon).", "PBEsol relaxations and responses to fields and strains, for 2 phases, in our DFT code (94 atoms): 535 s on 16 vCPUs (AMD EPYC).", "the phases relaxed again in LDA, in our DFT code, with steps from PET-MAD (94 atoms): 229 s on 8 vCPUs (Intel Xeon).", "HSE06 single points in our DFT code, with a search for lower electronic states (94 atoms): 20 s on one H100."]}